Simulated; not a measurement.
{"formula": "Rb2KTl3F6", "space_group": "C2/m", "property": "spin–orbit splittings at the band edges", "method": {"name": "r²SCAN with spin–orbit coupling", "program": "dft", "known_error": "In our tests on 11 semiconductors with no atom heavier than tellurium, r²SCAN's split-off energies were typically 5% under the measured ones (in Carrier and Wei, arXiv:cond-mat/0403409), while its gaps are usually too narrow, and its spin splittings have had only one test against measurement (Sakano et al., arXiv:1205.3005)."}, "notes": ["The bands, and so the gap, were made self-consistent with spin–orbit coupling, with no atom moved.", "The crystal has an inversion, which with time reversal keeps every level twofold, so no band's spins are split.", "Coordinates of k are in the reciprocal axes of the conventional cell.", "The remaining notes are on the crystal's structure and ground state.", "Without spin–orbit coupling, the gap in r²SCAN of a halide of Tl or Pb is typically about 10% too narrow.", "With spin–orbit coupling a gap in r²SCAN is usually too narrow, so it needn't be nearer the real one than the gap without."], "structure": {"cell": {"a": 17.201, "b": 3.9, "c": 7.888, "beta": 103.61}, "sites": [["Rb", "4i", 0.333, 0, 0.6738], ["K", "2a", 0, 0, 0], ["Tl", "2c", 0, 0, 0.5], ["Tl", "4i", 0.3372, 0, 0.1651], ["F", "4i", 0.1548, 0, 0.0693], ["F", "4i", 0.1638, 0, 0.575], ["F", "4i", 0.496, 0, 0.2361]], "relaxed_in": "r²SCAN", "starting_structure": "a calculated one from the Alexandria database"}, "values": {"r²SCAN_gap_without_the_coupling_eV": 3.92, "r²SCAN_gap_with_the_coupling_eV": 3.76, "valence_top_at": "near k = (0.92, 0.31, 0)", "conduction_bottom_at": "zone-boundary point k = (0.5, 0.5, −0.5)", "valence_spin_splitting_meV": 0, "valence_spin_splitting_coefficient_α_eV_Å": 0, "conduction_spin_splitting_meV": 0, "conduction_spin_splitting_coefficient_α_eV_Å": 0}, "ground_state": {"method": "r²SCAN", "program": "dft", "energy_above_hull_meV_per_atom": 29, "magnetic_order": "none"}, "notes_on_the_results": {"notes": ["Without the coupling, neither edge is a threefold level that lies clear of the other bands, so no split-off energy is given."]}, "run_times": {"this_property": ["r²SCAN+SOC single point with band energies (12 atoms, 36 k-points, with a search for the band edges over many further k-points): 16 s on 16 vCPUs (Intel Xeon)."]}}